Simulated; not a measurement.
{"formula": "Ba5Sb4", "space_group": "Cmce", "property": "phonon spectrum", "method": {"name": "harmonic phonons by finite displacements in r²SCAN+rVV10", "program": "The DFT code for the forces and phonopy 4.13 for the interpolation, with our own scripts for the force constants and sums", "known_error": "In our tests of r²SCAN on insulators without moments, the highest optical frequency at Γ, without any longitudinal shift, was typically 1.3% from the measured one (91 crystals) and the entropy at 298 K 1.2% (62), with nine in ten within about 6 and 4%, but one soft polar mode was 30% too low."}, "notes": ["The force constants are from frozen waves at 6 distinct wavevectors, on a superlattice that is at least 18 Å across.", "The LO–TO splitting is from Born charges and ε∞ found by perturbation theory with r²SCAN.", "The sums over the modes are given whether or not the crystal survives to each temperature, and leave out anharmonicity and thermal expansion.", "An instability between the calculated wavevectors could be missed, as could a weak one to a uniform strain.", "The Debye temperature is that of a Debye spectrum with the same mean frequency, and can lie far from the usual one, which rests on the sound waves.", "The dispersion's lines are in the reciprocal axes of the conventional cell, and run from Γ up to the wave that doubles the primitive cell. A point with * is interpolated, which is least sure for the lowest branches, and can make a real mode imaginary. At ζ = 0 the longitudinal modes have their shift for that direction.", "Wavevectors q are in the reciprocal axes of the conventional cell.", "The values leave out spin–orbit coupling."], "caution": "Some of these results are doubtful; see the notes after them.", "structure": {"cell": {"a": 17.788, "b": 9.055, "c": 9.102}, "sites": [["Ba", "4a", 0, 0, 0], ["Ba", "16g", 0.1462, 0.1697, 0.3342], ["Sb", "8d", 0.1987, 0, 0], ["Sb", "8f", 0, 0.1129, 0.6127]], "relaxed_in": "r²SCAN+rVV10", "starting_structure": "a measured one from the Crystallography Open Database"}, "values": {"has_imaginary_modes": null, "highest_frequency_cm-1": 159, "optical_frequencies_at_gamma_cm-1": [34, 39, 47, 50, 53, 56, 57, 60, 60, 61, 62, 62, 63, 64, 66, 68, 68, 69, 72, 73, 73, 75, 76, 79, 84, 84, 84, 84, 87, 89, 89, 94, 94, 95, 101, 101, 101, 101, 102, 103, 105, 105, 107, 108, 109, 114, 114, 116, 116, 158, 159], "frequencies_at_zone_boundary_cm-1": {"q = (1, 0, 0)": [6, 32, 36, 37, 43, 45, 47, 48, 49, 56, 58, 63, 64, 64, 64, 65, 65, 66, 69, 69, 70, 71, 72, 74, 74, 75, 76, 76, 79, 82, 83, 83, 84, 89, 91, 95, 96, 99, 101, 102, 102, 105, 106, 106, 106, 109, 113, 116, 116, 117, 119, 127, 158, 159], "q = (0, 0, 1/2)": [25, 25, 32, 32, 43, 43, 52, 52, 55, 55, 59, 59, 63, 63, 67, 67, 68, 68, 70, 70, 71, 71, 72, 72, 73, 73, 77, 77, 79, 79, 86, 86, 90, 90, 94, 94, 97, 97, 101, 101, 103, 103, 106, 106, 109, 109, 112, 112, 114, 114, 124, 124, 158, 158], "q = (1/2, 1/2, 0)": [29, 29, 38, 38, 45, 45, 53, 53, 54, 54, 57, 57, 62, 62, 64, 64, 66, 66, 67, 67, 70, 70, 72, 72, 76, 76, 79, 79, 81, 81, 82, 82, 90, 90, 92, 92, 99, 99, 102, 102, 103, 103, 105, 105, 108, 108, 110, 110, 113, 113, 128, 128, 158, 158], "q = (1, 0, 1/2)": [36, 36, 42, 42, 44, 44, 48, 48, 54, 54, 56, 56, 60, 60, 62, 62, 71, 71, 71, 71, 72, 72, 73, 73, 75, 75, 77, 77, 80, 80, 80, 80, 85, 85, 93, 93, 99, 99, 99, 99, 102, 102, 105, 105, 109, 109, 114, 114, 118, 118, 124, 124, 158, 158], "q = (1/2, 1/2, 1/2)": [39, 39, 40, 40, 46, 46, 50, 50, 55, 55, 56, 56, 58, 58, 58, 58, 64, 64, 65, 65, 72, 72, 73, 73, 74, 74, 79, 79, 84, 84, 88, 88, 90, 90, 91, 91, 99, 99, 100, 100, 106, 106, 107, 107, 109, 109, 111, 111, 113, 113, 121, 121, 158, 158]}, "dispersion_cm-1": {"(ζ, 0, 0)": {"ζ = 0": [0, 0, 0, 34, 39, 47, 51, 53, 56, 58, 60, 60, 61, 62, 62, 63, 64, 66, 68, 68, 69, 72, 73, 73, 75, 76, 79, 84, 84, 84, 84, 87, 89, 94, 94, 94, 95, 101, 101, 101, 101, 102, 103, 105, 107, 108, 109, 114, 114, 116, 116, 132, 158, 159], "ζ = 1/2*": [9, 18, 30, 35, 39, 46, 47, 50, 53, 58, 58, 59, 62, 63, 63, 65, 65, 67, 68, 68, 70, 71, 74, 76, 76, 79, 79, 79, 81, 82, 84, 84, 84, 88, 93, 96, 99, 99, 100, 101, 102, 104, 105, 106, 107, 109, 112, 114, 116, 116, 116, 130, 158, 159], "ζ = 1": [6, 32, 36, 37, 43, 45, 47, 48, 49, 56, 58, 63, 64, 64, 64, 65, 65, 66, 69, 69, 70, 71, 72, 74, 74, 75, 76, 76, 79, 82, 83, 83, 84, 89, 91, 95, 96, 99, 101, 102, 102, 105, 106, 106, 106, 109, 113, 116, 116, 117, 119, 127, 158, 159]}, "(0, ζ, 0)": {"ζ = 0": [0, 0, 0, 34, 39, 49, 51, 53, 56, 57, 60, 60, 61, 62, 62, 63, 64, 66, 68, 68, 69, 72, 73, 74, 75, 76, 79, 84, 84, 84, 87, 88, 89, 89, 94, 94, 95, 101, 101, 101, 102, 103, 105, 105, 106, 108, 109, 109, 114, 116, 116, 134, 158, 159], "ζ = 1/2*": [24, 26, 42, 43, 44, 49, 49, 52, 54, 55, 56, 56, 60, 61, 61, 66, 66, 67, 69, 69, 70, 70, 71, 73, 75, 77, 77, 78, 79, 84, 85, 86, 86, 87, 91, 94, 95, 101, 102, 102, 104, 104, 104, 105, 107, 109, 110, 110, 111, 117, 126, 128, 158, 158], "ζ = 1": [6, 32, 36, 37, 43, 45, 47, 48, 49, 56, 58, 63, 64, 64, 64, 65, 65, 66, 69, 69, 70, 71, 72, 74, 74, 75, 76, 76, 79, 82, 83, 83, 84, 89, 91, 95, 96, 99, 101, 102, 102, 105, 106, 106, 106, 109, 113, 116, 116, 117, 119, 127, 158, 159]}, "(0, 0, ζ)": {"ζ = 0": [0, 0, 0, 37, 39, 47, 51, 53, 56, 57, 60, 60, 61, 62, 62, 63, 64, 66, 68, 69, 69, 72, 73, 73, 75, 76, 79, 84, 84, 84, 87, 88, 89, 89, 94, 94, 97, 101, 101, 101, 102, 103, 105, 105, 107, 107, 108, 114, 114, 116, 116, 130, 158, 159], "ζ = 1/4*": [14, 17, 30, 34, 38, 47, 49, 50, 51, 58, 59, 60, 63, 64, 64, 66, 66, 67, 68, 69, 71, 72, 72, 74, 75, 77, 77, 79, 81, 82, 85, 89, 90, 91, 92, 94, 94, 97, 101, 102, 103, 103, 103, 104, 109, 110, 112, 113, 115, 115, 117, 128, 158, 158], "ζ = 1/2": [25, 25, 32, 32, 43, 43, 52, 52, 55, 55, 59, 59, 63, 63, 67, 67, 68, 68, 70, 70, 71, 71, 72, 72, 73, 73, 77, 77, 79, 79, 86, 86, 90, 90, 94, 94, 97, 97, 101, 101, 103, 103, 106, 106, 109, 109, 112, 112, 114, 114, 124, 124, 158, 158]}}, "density_of_states": {"bin_width_cm-1": 10, "percent_of_modes": [0, 1, 2, 4, 7, 10, 14, 14, 10, 9, 14, 8, 3, 0, 0, 4]}, "mean_frequency_cm-1": 81, "mean_frequency_by_element_cm-1": {"Ba": 76, "Sb": 88}, "debye_temperature_of_the_mean_frequency_K": 156, "widest_gap_cm-1": 24, "branch_groups": [{"branches": 52, "range_cm-1": [0, 134], "kinetic_energy_percent": {"Ba": 58, "Sb": 42}}, {"branches": 2, "range_cm-1": [158, 159], "kinetic_energy_percent": {"Sb": 99}}], "zero_point_energy_meV_per_atom": 15.1, "vibrational_free_energy_meV_per_atom": {"50 K": 13, "100 K": 4, "200 K": -30, "298 K": -77, "600 K": -264, "1000 K": -572}, "vibrational_entropy_J_per_K_mol_atoms": {"50 K": 10.7, "100 K": 24.3, "200 K": 40.4, "298 K": 50.2, "600 K": 67.5, "1000 K": 80.2}, "isochoric_heat_capacity_J_per_K_mol_atoms": {"50 K": 16.1, "100 K": 22.1, "200 K": 24.2, "298 K": 24.6, "600 K": 24.9, "1000 K": 24.9}, "isochoric_specific_heat_at_298_K_J_per_g_K": 0.189, "mean_on_site_force_constant_N_per_m": {"Ba": 52, "Sb": 63}, "rms_displacement_along_one_axis_at_298_K_Å": null, "rms_displacement_along_one_axis_at_0_K_Å": null, "rms_displacement_by_axis_at_298_K_Å": null}, "ground_state": {"method": "r²SCAN+rVV10", "program": "dft", "energy_above_hull_meV_per_atom": 0, "magnetic_order": "none"}, "notes_on_the_results": {"notes": ["The mode of 6 cm⁻¹ at the zone-boundary point q = (1, 0, 0) is within the calculation's noise of zero, and so might be imaginary.", "The optical frequencies at Γ are without the shift of the longitudinal modes, which takes none above the highest.", "The zone's boundary is listed only where a wave doubles the cell. The softest mode there has 63% of its kinetic energy on Ba and 37% on Sb.", "A mode at Γ or on the zone's boundary is too soft, beside the calculation's noise, to be sure of its frequency or that it's real, so the displacements are unsettled and may be far off, and the sums at 50 to 200 K are less sure than the rest.", "The remaining notes are on the crystal's structure and ground state.", "In r²SCAN+rVV10, a gap as narrow as this crystal's is often half the real one, or less."]}, "run_times": {"this_property": ["r²SCAN+rVV10 single point, 73 runs: from 58 s (18 atoms, 128 k-points) to 4.8 min (36 atoms, 64 k-points) on 16 vCPUs, summing to 2.6 h.", "r²SCAN DFPT permittivity and Born charges with their ground state (18 atoms, 36 k-points, further k-points of its own for the field's response): 14 min on 4 vCPUs (Intel Xeon).", "phonopy, phonon spectrum and thermal properties from given force constants (18 atoms): 6 s on 4 vCPUs (Intel Xeon).", "phonopy, phonon density of states from given force constants (18 atoms): 2 s on 4 vCPUs (Intel Xeon).", "phonopy, phonon dispersion from given force constants (18 atoms): 1 s on 4 vCPUs (Intel Xeon).", "Together these used 42 vCPU-hours."]}}